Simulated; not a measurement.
{"formula": "SrGa2SiO6", "space_group": "C2/c", "property": "effective masses", "method": {"name": "r²SCAN without spin–orbit coupling or phonons, as the bare bands' conductivity masses, averaged over each edge's carriers at 300 K", "program": "The DFT code and BoltzTraP2 26.3.1", "known_error": "In our tests against HSE06 with spin–orbit coupling, r²SCAN's mean masses were 8% off for the electrons of 12 semiconductors and 13% off for the holes of nine, which were mostly too light."}, "notes": ["A carrier's mass is the harmonic mean over directions.", "The distance to the next band is the least at one k-point, among the states within 0.1 eV of the edge.", "Coordinates of k are in the reciprocal axes of the conventional cell.", "The remaining notes are on the crystal's structure and ground state.", "The gap in r²SCAN is typically 20 to 30% too narrow, by our tests."], "values": {"electron_mass_mₑ": 0.44, "electron_masses_by_direction_mₑ": {"at 3° from c": 0.38, "across that direction": 0.48}, "electron_density_of_states_mass_mₑ": 0.44, "effective_density_of_conduction_states_at_300_K_per_cm3": 7.2e+18, "conduction_bottom_at": "Γ", "distance_to_the_next_conduction_band_eV": 1.85, "hole_mass_mₑ": 2.7, "hole_masses_by_direction_mₑ": {"at 12° from a": 1.7, "along b": 3.8, "at 12° from the normal to the ab plane": 4.4}, "hole_density_of_states_mass_mₑ": 2.7, "effective_density_of_valence_states_at_300_K_per_cm3": 1.1e+20, "valence_top_at": "zone-boundary point k = (1, 0, 0)", "distance_to_the_next_valence_band_eV": 0.25}, "structure": {"cell": {"a": 10.844, "b": 9.171, "c": 6.293, "beta": 119.79}, "sites": [["Sr", "4e", 0, 0.1854, 0.25], ["Ga", "8f", 0.2015, 0.4411, 0.1553], ["Si", "4e", 0, 0.8126, 0.25], ["O", "8f", 0.0969, 0.2784, 0.9961], ["O", "8f", 0.1022, 0.0854, 0.691], ["O", "8f", 0.1717, 0.4245, 0.4202]], "relaxed_in": "r²SCAN", "starting_structure": "a calculated one from the Alexandria database"}, "ground_state": {"method": "r²SCAN", "program": "dft", "energy_above_hull_meV_per_atom": 60, "magnetic_order": "none"}, "run_times": {"this_property": ["r²SCAN single point with band energies, 5 runs (20 atoms, 36 k-points): from 13 s (bands at 66 k-points) to 29 s (bands at 320 k-points) on 16 vCPUs (AMD EPYC), summing to 94 s.", "BoltzTraP2, band interpolation and Boltzmann transport (20 atoms, 4 bands, 453 irreducible k-points): 6 s on 4 vCPUs (AMD EPYC).", "Together these used 25 vCPU-minutes."]}}